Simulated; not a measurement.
{"formula": "EuNbO3", "space_group": "Imma", "property": "surface energy and work function", "of": {"face": "(1 0 1)", "terminations": ["Eu2O2, with O at 1.76 Å beneath it as cut", "O, with Nb2O2 at 0.26 Å beneath it as cut"]}, "method": {"name": "r²SCAN on a slab", "program": "dft", "known_error": "In our r²SCAN tests on four faces of Fe and Ni, work functions were 0.25 to 1.0 eV too low, and Fe's mean surface energy matched measurement; other magnets' are untested."}, "notes": ["The slab was started in the crystal's magnetic order, and no other was tried at the face.", "The surface stress is rough: in our test on one face of a metal, it went from 0.8 to 1.9 N/m with the mesh and the thickness.", "The moments are sizes, for each element's outermost atoms, however deep those lie. Each is within a sphere whose radius is about 0.4 of its atom's shortest bond, so a change in that bond at the face changes the value by that alone.", "The cut breaks 21.8 Eu–O (2.54 to 3.05 Å) and 6.2 Nb–O (2.03 Å) bonds per nm², for the two new faces together.", "The slab's two sides differ, so its energy and stress are their means, and any pair of numbers is in the order of the terminations.", "The slab is bare and stoichiometric. A learned potential (PET-OMat) chose its cut and starting positions, from which r²SCAN relaxed it, with its middle held. A reconstruction may have been missed, and no other thickness was tried.", "The remaining notes are on the crystal's structure and ground state.", "r²SCAN puts Eu's filled 4f levels too high, which narrows the gap of a compound of divalent Eu or closes it, and its volume can be 5% too small.", "Without a U, r²SCAN can turn an insulating oxide or halide with moments into a metal.", "r²SCAN can choose the wrong magnetic order in a metal."], "caution": "Some of these results are doubtful; see the notes after them.", "structure": {"cell": {"a": 5.668, "b": 7.99, "c": 5.722}, "sites": [["Eu", "4e", 0, 0.25, 0.4931], ["Nb", "4a", 0, 0, 0], ["O", "4e", 0, 0.25, 0.9363], ["O", "8g", 0.25, 0.0339, 0.25]], "relaxed_in": "r²SCAN", "starting_structure": "a measured one from the Crystallography Open Database", "slab": {"atoms": 30, "thickness_A": 12.1, "surface_cell": {"a": 5.67, "b": 5.67, "gamma": 89.5}}}, "values": {"mean_surface_energy_J_per_m2": 1.29, "work_function_eV": [2.29, 1.9], "mean_tensile_surface_stress_averaged_over_directions_N_per_m": 0.9, "outer_atoms_move_out_from_slab_middle_A": [{"Eu": -0.15, "O": -0.04}, {"O": -0.13}], "moment_within_spheres_of_topmost_atoms_μB": [{"Eu": 6.71}, {"Eu": 6.72}], "their_moment_within_spheres_in_the_crystal_μB": [{"Eu": 6.71}, {"Eu": 6.71}]}, "ground_state": {"method": "r²SCAN", "program": "dft", "energy_above_hull_meV_per_atom": 22, "magnetic_order": "ferromagnetic", "kind_of_order_is_decided_in_this_method": false}, "notes_on_the_results": {"notes": ["Those differ slightly, which adds to the error of any difference between the runs, and can by itself fail a check.", "The remaining notes are on the crystal's structure and ground state.", "The magnetic order is undecided, since the lowest states are too close to rank with confidence."]}, "run_times": {"this_property": ["The learned potential PET-OMat, first guess at the structure, which DFT may not use (10 atoms): 6 s on 4 vCPUs (AMD EPYC).", "The learned potential PET-OMat, screening and relaxations of candidate slabs, 3 runs (at most 96 atoms): from 2.1 min (1 face) to 5.9 min (12 faces) on 16 vCPUs (AMD EPYC), summing to 11 min.", "r²SCAN relaxation in a fixed cell (30 atoms, 49 k-points, spin-polarised, cell with vacuum, 5 steps): 9.3 min on 16 vCPUs (AMD EPYC).", "r²SCAN single point (30 atoms, 100 k-points, spin-polarised, cell with vacuum): 6.7 min on 16 vCPUs (Intel Xeon).", "r²SCAN single point, 6 runs (spin-polarised): from 44 s (10 atoms, 1,700 k-points) to 7.0 min (60 atoms, 60 k-points, cell with vacuum) on 16 vCPUs, summing to 23 min.", "r²SCAN relaxation in a fixed cell, 3 runs (60 atoms, 28 k-points, spin-polarised, cell with vacuum): from 3.2 min (7 steps) to 9.3 min (9 steps) on 16 vCPUs, summing to 21 min.", "Together these used 19 vCPU-hours.", "These runs were for 4 cuts of its faces together."]}}